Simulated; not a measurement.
{"series": "SiH2I* → SiHI* + H*, on the clean faces of conductors", "what_changes": "the face", "about": "These values are gathered from the members' own records, and the series may have further members that aren't given here. A pair of members is compared in the methods that have both. The methods disagree on it if two put it in opposite orders, each by more than any stated margin, and it's otherwise too close to tell if one is within that margin. Signs are counted likewise. A percentage is null where the mean size is within the margin. Agreement between methods doesn't show that they're right.", "quantities": [{"quantity": "the reaction's energy, in eV", "methods_and_checks": ["Plane-wave PAW DFT. rev-vdW-DF2 made the structures and vibrations, from starts that learned potentials proposed, and r²SCAN+rVV10, optB88-vdW and RPBE are single points on those structures. optB88-vdW is close kin to rev-vdW-DF2, so their agreement shows little, and RPBE has no dispersion, so it binds large fragments too weakly. A star marks what is adsorbed. Each fragment is alone in its cell on a clean face, where a film that grows is crowded and rough. Energies are electronic, with no zero-point energy unless they say so. Against 9 binding energies of H, O and small molecules on Ru, Rh and Ir, derived from measurements, the mean absolute error was 0.33 eV (29% of the mean size) in rev-vdW-DF2, 0.49 (43%) in r²SCAN+rVV10, 0.33 (29%) in optB88-vdW and 0.29 (25%) in RPBE. In rev-vdW-DF2, all of them were too strong. RPBE's error is mostly that of NH₃ and two alkanes, which it binds too weakly or not at all. In rev-vdW-DF2, 7 differences between them of over 0.2 eV (0.61 on average) were 25% off, and 100% had the right sign. So rev-vdW-DF2 missed our pass mark (0.2 eV and 25%, with differences under 50% off and 85% right in sign). Trends between faces are barely tested. No measured case had a halogen, a precursor or a large ligand, or was on Mo or a compound."], "members": [{"member": "C49-TiSi₂(021)", "r²SCAN+rVV10": -0.32, "optB88-vdW": -0.16, "RPBE": -0.23}, {"member": "C54-TiSi₂(111)", "rev-vdW-DF2": -0.16, "r²SCAN+rVV10": -0.24, "optB88-vdW": -0.13, "RPBE": -0.15}, {"member": "C54-TiSi₂(131)", "r²SCAN+rVV10": -0.37, "optB88-vdW": -0.14, "RPBE": -0.21}, {"member": "CoSi(100)", "r²SCAN+rVV10": 0.34, "optB88-vdW": 0.26, "RPBE": 0.26}, {"member": "CoSi₂(110)", "rev-vdW-DF2": 0.0, "r²SCAN+rVV10": -0.13, "optB88-vdW": 0.09, "RPBE": 0.12}, {"member": "CoSi₂(111)", "rev-vdW-DF2": -0.29, "r²SCAN+rVV10": -0.49, "optB88-vdW": -0.21, "RPBE": -0.34}, {"member": "CsCl-type RuSi(110)", "r²SCAN+rVV10": 0.27, "optB88-vdW": 0.31, "RPBE": 0.17}, {"member": "Cu(111)", "r²SCAN+rVV10": 0.16, "optB88-vdW": 0.23, "RPBE": 0.19}, {"member": "HfSi(210)", "rev-vdW-DF2": 0.04, "r²SCAN+rVV10": 0.09, "optB88-vdW": 0.13, "RPBE": 0.18}, {"member": "IrSi(011)", "rev-vdW-DF2": -0.26, "r²SCAN+rVV10": -0.35, "optB88-vdW": -0.22, "RPBE": -0.22}, {"member": "MnP-type RhSi(011)", "rev-vdW-DF2": -0.07, "r²SCAN+rVV10": -0.07, "optB88-vdW": -0.11, "RPBE": -0.09}, {"member": "Mo(110)", "rev-vdW-DF2": -0.46, "r²SCAN+rVV10": -0.51, "optB88-vdW": -0.44, "RPBE": -0.46}, {"member": "Mo(321)", "rev-vdW-DF2": -0.5, "r²SCAN+rVV10": -0.57, "optB88-vdW": -0.5, "RPBE": -0.58}, {"member": "Mo₃Si(110)", "rev-vdW-DF2": -0.01, "r²SCAN+rVV10": -0.07, "optB88-vdW": 0.11, "RPBE": 0.08}, {"member": "Mo₅Si₃(110)", "rev-vdW-DF2": -0.1, "r²SCAN+rVV10": -0.1, "optB88-vdW": -0.1, "RPBE": -0.08}, {"member": "NbSi₂(10-12)", "note": "SiH2I* is 0.26 eV higher in rev-vdW-DF2 in the lowest pose found with no bond past the usual limit.", "rev-vdW-DF2": -0.18, "r²SCAN+rVV10": -0.26, "optB88-vdW": -0.18, "RPBE": -0.22}, {"member": "NiSi(010)", "rev-vdW-DF2": -0.69, "r²SCAN+rVV10": -0.87, "optB88-vdW": -0.63, "RPBE": -0.63}, {"member": "NiSi(111)", "rev-vdW-DF2": -0.54, "r²SCAN+rVV10": -0.66, "optB88-vdW": -0.49, "RPBE": -0.52}, {"member": "NiSi₂(111)", "rev-vdW-DF2": 0.1, "r²SCAN+rVV10": 0.04, "optB88-vdW": 0.17, "RPBE": 0.12}, {"member": "PtSi(011)", "rev-vdW-DF2": -0.32, "r²SCAN+rVV10": -0.33, "optB88-vdW": -0.28, "RPBE": -0.16}, {"member": "TaSi₂(10-12)", "rev-vdW-DF2": -0.34, "r²SCAN+rVV10": -0.39, "optB88-vdW": -0.19, "RPBE": -0.3}, {"member": "TiSi(210)", "rev-vdW-DF2": 0.04, "r²SCAN+rVV10": 0.1, "optB88-vdW": 0.11, "RPBE": 0.17}, {"member": "Ti₅Si₃(0001)", "note": "SiH2I* has no spin in r²SCAN+rVV10, which would make the slab a stronger magnet. Its energy includes rev-vdW-DF2's change with spin less the clean slab's, of -0.01 eV. SiH2I* had the program's warning on its electronic state: unconfirmed state. H* has no spin in r²SCAN+rVV10, which would make the slab a stronger magnet. Its energy includes rev-vdW-DF2's change with spin less the clean slab's, of -0.03 eV. H* had the program's warning on its electronic state: changed order, unconfirmed state. SiHI* has no spin in r²SCAN+rVV10, which would make the slab a stronger magnet. Its energy includes rev-vdW-DF2's change with spin less the clean slab's, of -0.01 eV. SiHI* had the program's warning on its electronic state: unconfirmed state.", "rev-vdW-DF2": -0.85, "r²SCAN+rVV10": -0.86, "optB88-vdW": -0.84, "RPBE": -0.78}, {"member": "ZrSi₂(021)", "note": "SiH2I* has a pose 0.24 eV lower in rev-vdW-DF2 that counts as broken, though its Si–I distance is only 3.39 Å, so its energy depends on where a bond is taken to end.", "rev-vdW-DF2": -0.33, "r²SCAN+rVV10": -0.44, "optB88-vdW": -0.27, "RPBE": -0.34}, {"member": "hexagonal MoSi₂(10-11)", "note": "SiH2I* moves an atom of the slab by 0.8 Å, so it doesn't simply lie on the face as that was cut. SiHI* moves an atom of the slab by 0.79 Å, so it doesn't simply lie on the face as that was cut.", "rev-vdW-DF2": -0.55, "r²SCAN+rVV10": -0.58, "optB88-vdW": -0.56, "RPBE": -0.47}, {"member": "tetragonal MoSi₂(110)", "rev-vdW-DF2": 0.16, "r²SCAN+rVV10": 0.21, "optB88-vdW": 0.21, "RPBE": 0.29}, {"member": "tetragonal MoSi₂(112)", "rev-vdW-DF2": -0.38, "r²SCAN+rVV10": -0.46, "optB88-vdW": -0.3, "RPBE": -0.27}, {"member": "tetragonal WSi₂(112)", "rev-vdW-DF2": -0.46, "r²SCAN+rVV10": -0.59, "optB88-vdW": -0.37, "RPBE": -0.33}, {"member": "δ-Ni₂Si(100)", "note": "SiH2I* has a pose 0.11 eV lower in rev-vdW-DF2 that counts as broken, though its Si–I distance is only 3.35 Å, so its energy depends on where a bond is taken to end.", "rev-vdW-DF2": 0.19, "r²SCAN+rVV10": 0.28, "optB88-vdW": 0.22, "RPBE": 0.22}]}, {"quantity": "the barrier, as the rise from the reactants to the highest of them, the top and the products, in eV", "methods_and_checks": ["Plane-wave PAW DFT. rev-vdW-DF2 made the structures and vibrations, from starts that learned potentials proposed, and r²SCAN+rVV10, optB88-vdW and RPBE are single points on those structures. optB88-vdW is close kin to rev-vdW-DF2, so their agreement shows little, and RPBE has no dispersion, so it binds large fragments too weakly. A star marks what is adsorbed. Each fragment is alone in its cell on a clean face, where a film that grows is crowded and rough. Energies are electronic, with no zero-point energy unless they say so. Against 15 barriers of small molecules on Ru, Rh, Ir and NiAl, derived from measurements (three are those of functionals that match molecular beams, one of them RPBE), the mean absolute error was 0.41 eV (46% of the mean size) in rev-vdW-DF2, 0.50 (55%) in r²SCAN+rVV10, 0.35 (39%) in optB88-vdW and 0.16 (18%) in RPBE. On average rev-vdW-DF2 put the 7 from the gas 0.56 eV (77%) too low, the 5 splittings on the surface 0.29 eV (31%) too low and the 3 recombinations 0.28 eV (22%) too high. In rev-vdW-DF2, 29 differences between them of over 0.2 eV (0.87 on average) were 58% off, and 86% had the right sign. So rev-vdW-DF2 missed our pass mark (0.2 eV and 25%, with differences under 50% off and 85% right in sign). RPBE met it. Trends between faces are barely tested. No measured case had a halogen, a precursor or a large ligand, or was on Mo or a silicide."]}]}